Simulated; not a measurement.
{"formula": "RaMnP2O7", "space_group": "P-1", "property": "band gap", "method": {"name": "HSE06, without phonons or spin–orbit coupling, but for the values that name the coupling", "program": "dft"}, "notes": ["Whether the gap is direct is judged in the zone of the magnetic cell, which is twice as large as the crystal's primitive cell and folds its bands.", "Excitations within a partly filled d shell can absorb light far below this gap.", "That is with the moments along c, and is only an estimate, since a magnet's band edges may be other states in the two methods.", "The remaining notes are on the crystal's structure and ground state.", "Nearly all the compounds of Ra from which the hull is built are copies of like elements' compounds, so a missing competing phase is likelier than usual.", "r²SCAN+U can choose the wrong magnetic order, or give one to a crystal that really has none."], "structure": {"cell": {"a": 5.48, "b": 7.416, "c": 7.749, "alpha": 102.53, "beta": 91.03, "gamma": 93.05}, "sites": [["Ra", "2i", 0.2183, 0.2728, 0.4326], ["Mn", "2i", 0.2074, 0.116, 0.8983], ["P", "2i", 0.2853, 0.6843, 0.9033], ["P", "2i", 0.2861, 0.767, 0.2853], ["O", "2i", 0.0622, 0.8844, 0.2995], ["O", "2i", 0.0971, 0.8348, 0.9072], ["O", "2i", 0.2231, 0.514, 0.7646], ["O", "2i", 0.2656, 0.6277, 0.0932], ["O", "2i", 0.2835, 0.6499, 0.4222], ["O", "2i", 0.4572, 0.2281, 0.1033], ["O", "2i", 0.4774, 0.1125, 0.7056]], "relaxed_in": "r²SCAN+U (U = 1.7 eV on Mn)", "starting_structure": "a guess, made by putting other elements into another crystal's structure, with its cell estimated from like compounds, by learned potentials and a fit to DFT's volumes"}, "values": {"band_gap_eV": 5.37, "gap_type": "direct", "least_direct_gap_eV": 5.37, "band_gap_with_spin_orbit_eV": 5.37, "sizes_of_the_largest_moments_within_atomic_spheres_μB": {"Mn": 4.19}}, "ground_state": {"method": "r²SCAN+U", "program": "dft", "energy_above_hull_meV_per_atom": 0, "band_gap_eV": 4.35, "band_gap_with_spin_orbit_eV": 4.35, "magnetic_order": "antiferromagnetic"}, "notes_on_the_results": {"notes": ["Spin–orbit coupling doesn't change the gap in r²SCAN+U on this structure, and so is taken not to change HSE06's."], "on_the_method": {"known_error": "We have no test on such salts of divalent manganese, and in our tests on ten ionic halides without moments, to which it gave 4 to 6 eV, HSE06 was 1.1 to 2.6 eV narrower than the measured band gap."}}, "run_times": {"this_property": ["HSE06 single point with band energies (44 atoms, 8 k-points, bands at 1 k-point, spin-polarised): 58 s on 32 vCPUs (AMD EPYC)."]}}